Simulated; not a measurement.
{"formula": "Sc2FeCo5B2", "space_group": "P4/mbm", "property": "relaxed structure and formation energy", "method": {"name": "r²SCAN", "program": "dft", "known_error": "On magnetic metals in our tests, it missed measured formation enthalpies by 0.08 eV per atom and volumes by 2% on average. Its competing phases and elements may have used any of our builds. Put on one zero, their energies agreed within 0.13 meV per atom in nine of ten, but about one magnetic run in fifty ended in another state."}, "notes": ["A learned potential took the relaxation's first steps, and DFT finished it. No distortion of lower symmetry was looked for, except any that an order of spins or orbitals brings, so the crystal may be unstable against one.", "The hull is built from a list of measured and predicted phases of these elements, in the same method. Most of those were relaxed by a learned potential and then loosely by DFT, which in a few left the potential's cell as it was.", "In our tests the cohesive energies of 22 transition metals missed by 0.4 eV per atom on average, and a compound carries its elements' errors in proportion.", "The states at the Fermi level are averaged over about 0.1 eV.", "A label such as Co1 counts that element's sites, in the structure's order.", "Our list of phases has no other structure of this formula, so none was compared.", "r²SCAN puts the magnetic metals Cr, Fe and Co too low in energy beside many of their compounds, so one that has been made can seem unstable, most of all where that element is among its competing phases. In our tests, the formation energies of CoSb, Co₂P, Zr₂Co, HfCo₂, FeGe, FeSi and Cr₃Si lay about 0.1 to 0.2 eV per atom above measured ones, but those of Pt's alloys with Cr or Fe (CrPt₃, FePt, FePt₃ and Fe₃Pt) lay about as far below.", "r²SCAN can give a metal moments that are too large, or that the real one lacks, and can choose the wrong order."], "structure": {"cell": {"a": 8.702, "c": 2.919}, "sites": [["Sc", "4g", 0.1767, 0.6767, 0], ["Fe", "2a", 0, 0, 0], ["Co", "2c", 0, 0.5, 0.5], ["Co", "8j", 0.067, 0.2186, 0.5], ["B", "4g", 0.379, 0.879, 0]], "relaxed_in": "r²SCAN", "before_relaxation": {"source": "a calculated one from the Alexandria database", "space_group": "P4/mbm", "cell": {"a": 8.714, "c": 2.946}, "sites": [["Sc", "4g", 0.1759, 0.6759, 0], ["Fe", "2a", 0, 0, 0], ["Co", "2c", 0, 0.5, 0.5], ["Co", "8j", 0.0677, 0.2189, 0.5], ["B", "4g", 0.3794, 0.8794, 0]]}}, "values": {"formation_energy_eV_per_atom": -0.405, "energy_above_hull_meV_per_atom": 2, "cohesive_energy_eV_per_atom": 5.28, "band_gap_eV": 0.0, "states_at_fermi_level_per_eV_per_atom": 0.2, "unenhanced_sommerfeld_coefficient_mJ_per_K2_per_mol_of_atoms": 0.47, "density_g_per_cm3": 6.94, "volume_Å3_per_atom": 11.05, "magnetic_order": "ferrimagnetic", "kind_of_order_is_decided_in_this_method": true, "net_moment_μB_per_formula_unit": 4.92, "dimensions_of_bonding": 3, "is_polar": false, "nearest_neighbours_Å": {"Co–B": 2.07, "Fe–Co": 2.47, "Sc–B": 2.49}, "neighbours": {"Sc": "3 B (1 at 2.49 and 2 at 2.64 Å), 10 Co (2 at 2.62, 4 at 2.69 and 4 at 2.73 Å), 2 Sc at 2.92 Å and 2 Fe at 3.21 Å", "Fe": "8 Co at 2.47 Å, 2 Fe at 2.92 Å and 4 Sc at 3.21 Å", "Co1": "4 B at 2.08 Å, 4 Co at 2.52 Å and 4 Sc at 2.62 Å", "Co2": "2 B at 2.07 Å (89° apart), 2 Fe at 2.47 Å, 4 Co (1 at 2.52, 1 at 2.64 and 2 at 2.81 Å) and 4 Sc (2 at 2.69 and 2 at 2.73 Å)", "B": "6 Co (4 at 2.07 and 2 at 2.08 Å) and 3 Sc (1 at 2.49 and 2 at 2.64 Å)"}, "lowest_mixture_of_other_formulas": [{"formula": "ScCo2B2", "space_group": "I4/mmm", "share_of_atoms": 0.5, "formation_energy_eV_per_atom": -0.562, "structure_is_by_analogy": true}, {"formula": "ScCo2", "space_group": "Fd-3m", "share_of_atoms": 0.3, "formation_energy_eV_per_atom": -0.275, "structure_is_from": "the Materials Project"}, {"formula": "FeCo", "space_group": "Pm-3m", "share_of_atoms": 0.2, "formation_energy_eV_per_atom": -0.219, "structure_is_from": "the Materials Project"}], "energy_above_that_mixture_meV_per_atom": 2}, "notes_on_the_results": {"notes": ["The formation energy is relative to hcp Sc (ferromagnetic in r²SCAN, unlike the real metal; the moments lower that metal by about 40 meV per Sc atom), ferromagnetic bcc Fe, ferromagnetic fcc Co (lower in r²SCAN than its usual form) and α-rhombohedral B.", "The relaxed crystal is itself among the listed phases, one from Alexandria.", "Its electrons could fill whole bands, but these overlap the next by at least 1.04 eV."]}, "run_times": {"relaxation_and_ground_state": ["The learned potential PET-OMat, first guess at the structure, which DFT may not use (20 atoms): 8 s on 4 vCPUs (Intel Xeon).", "r²SCAN single point, 2 runs (20 atoms): 17 s (224 k-points, light settings) and 19 s (40 k-points, spin-polarised) on 4 vCPUs (AMD EPYC).", "r²SCAN single point, 11 runs (20 atoms, spin-polarised): from 11 s (224 k-points, light settings) to 37 s (384 k-points) on 16 vCPUs (AMD EPYC), summing to 3.4 min.", "r²SCAN relaxation, 7 runs (spin-polarised): from 15 s (20 atoms, 162 k-points, 5 steps) to 3.5 min (40 atoms, 90 k-points, 9 steps) on 16 vCPUs (AMD EPYC), summing to 6.7 min.", "r²SCAN single point, 8 runs (40 atoms, 128 k-points, spin-polarised, light settings): 97 s to 2.2 min each on 16 vCPUs (AMD EPYC), summing to 15 min.", "r²SCAN single point with band energies (20 atoms, 384 k-points, bands at 125 k-points, spin-polarised): 34 s on 16 vCPUs (AMD EPYC).", "Together these used 6.8 vCPU-hours."]}}